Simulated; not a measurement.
{"formula": "La2RhAg", "space_group": "R3m", "property": "orbital make-up of the electronic states", "method": {"name": "r²SCAN, with Löwdin's projections of the states", "program": "our DFT code", "known_error": "In our tests on 61 crystals, our DFT code and VASP agreed within 0.05 eV on a centre and 1 point on a share nine times in ten, but another choice of orbitals often changes a share by 10 to 60% of itself, and typically moves a centre by 0.1 eV, or by 0.3 for an early metal's d and 0.7 for a metal's p."}, "notes": ["Our DFT code projects the states on free atoms' orbitals, made orthogonal by Löwdin's method, and our own script averages over energy, so counts and shares are approximate.", "A shell's centre is the mean energy of the middle 80% of its filled states, over all its element's atoms, and its marks are the means around their 10% and 90% points. Its count includes its share of the bonds, so a formally empty shell has one too.", "Energies are from the Fermi level, and states are counted down to −12 eV, or −17 for La 5d. A shell may have gaps between its marks, so its centre is a mean and needn't be a level. Weight in a distant band can pull a mark far out, and the centre too.", "Densities of states are of both spins, and are converged to about 5%, except beside narrow peaks and in dips. Those at the Fermi level are averaged over about 0.1 eV, so beside a steep edge they take in its tail.", "The rest of the states lies in shells that aren't named, such as most elements' outer s, or in no orbital, as between the atoms. Most metals' empty p shells aren't projected on, so their neighbours' counts and shares take in part of that weight.", "The d shell of La is wide enough to take in part of the neighbours' states, so its weight in the filled states and at the Fermi level can be too high.", "The f shell of La is empty in the free atom, so its count is mixed in from other states, and its weight in the filled states and at the Fermi level depends much on the projection."], "structure": {"cell": {"a": 4.193, "c": 22.605}, "sites": [["La", "3a", 0, 0, 0], ["La", "3a", 0, 0, 0.1943], ["Rh", "3a", 0, 0, 0.5962], ["Ag", "3a", 0, 0, 0.4318]], "relaxed_in": "r²SCAN", "starting_structure": "a calculated one from the Alexandria database"}, "values": {"filled_shells": {"La 5d": {"electrons_per_atom": 2.1, "centre_eV": -1.96, "lower_mark_eV": -3.8, "upper_mark_eV": -0.3}, "La 4f": {"electrons_per_atom": 0.2, "centre_eV": -2.1, "lower_mark_eV": -3.6, "upper_mark_eV": -0.3}, "Rh 4d": {"electrons_per_atom": 8.3, "centre_eV": -2.6, "lower_mark_eV": -3.2, "upper_mark_eV": -2.1}, "Ag 4d": {"electrons_per_atom": 9.8, "centre_eV": -5.04, "lower_mark_eV": -5.2, "upper_mark_eV": -4.9}}, "states_at_the_fermi_level_per_eV_per_atom": 0.48, "mean_states_per_eV_per_atom_in_ranges_from_the_fermi_level": {"−1.5 to 0 eV": 0.4, "−0.3 to 0 eV": 0.53, "0 to 0.3 eV": 0.52, "0 to 1.5 eV": 0.97}, "shares_at_the_fermi_level_percent": {"La 5d": 64, "La 4f": 6, "Rh 4d": 5, "Ag 4d": 1, "the rest": 25}, "states_at_the_fermi_level_per_eV_per_atom_of_its_element": {"La 5d": 0.62, "La 4f": 0.055, "Rh 4d": 0.09, "Ag 4d": 0.017}}, "ground_state": {"method": "r²SCAN", "program": "our DFT code", "energy_above_hull_meV_per_atom": 65, "magnetic_order": "none"}, "notes_on_the_results": {"notes": ["Within 1.5 eV of the Fermi level the density of states, per eV and atom and averaged over about 0.1 eV, is highest (1.69) at +1.40 eV. Within 1.5 eV of the Fermi level it is lowest (0.037) at −1.20 eV.", "The remaining notes are on the crystal's structure and ground state.", "The crystal lies 65 meV per atom above another structure of this formula, one built by analogy with a form of La₂CoAg, in space group P2_1/m."]}, "run_times": {"this_property": ["Our DFT code, r²SCAN single point with density of states (4 atoms, 10×10×10 k-mesh, 18×18×18 k-mesh for the density of states): 31 s on 16 vCPUs (Intel Xeon)."]}}